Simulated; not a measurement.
{"formula": "In3AsSe6", "space_group": "P-1", "property": "point defect", "of": {"defect": "Se on As's site"}, "method": {"name": "DD-RSH-CAM supercell at one k-point, with the atoms held where r²SCAN+rVV10 left them after a search in PBEsol, and corrected for its size", "program": "VASP 6.6.1, with our DFT code for the band gap and the permittivities, and pydefect 0.10.1 for the correction", "known_error": "This sort of defect wasn't checked systematically, but donors' levels deeper than 0.1 eV were 0.4 eV from measured ones on average, and anion vacancies' 0.2 eV."}, "notes": ["Charges from +1 to −1 were calculated, in a supercell of 60 atoms whose images lie 12.1 Å apart. There, at one mean-value k-point, away from Γ, VASP relaxed eleven defect structures with PBEsol, and then, with r²SCAN+rVV10, the best at each charge that the defect held. A relaxation stops, often at its first step in the second functional, once it is predicted to gain under 4 meV more in the first or 8 meV in the second, and that gain is counted. One that runs out of steps may have up to 50 meV left. The size correction (after Kumagai and Oba) uses a static permittivity of 13.2 to 18.9 by axis.", "VASP then ran DD-RSH-CAM on four of the defect's structures and on the perfect cell, with the atoms held. Those are the states that were stable in r²SCAN or might become so, and the hybrid hasn't tested any other charge. The valence-band top is the perfect cell's highest level, moved by r²SCAN's step from its k-point to the true top, and the gap of 1.6 eV is DD-RSH-CAM's by our DFT code. DD-RSH-CAM's share of exact exchange falls from 100% at short range to 12% at long range, which is the inverse of the crystal's electronic permittivity, and is half way between at 0.4 Å.", "Only the nearest neighbours are listed, so longer bonds may be left out."], "caution": "Some of these results are doubtful; see the notes after them.", "structure": {"cell": {"a": 4.043, "b": 11.41, "c": 12.851, "alpha": 108.5, "beta": 92.4, "gamma": 102.27}, "sites": [["In", "2i", 0.0411, 0.1721, 0.1185], ["In", "2i", 0.2369, 0.6769, 0.2775], ["In", "2i", 0.347, 0.6409, 0.6429], ["As", "2i", 0.1261, 0.0899, 0.7663], ["Se", "2i", 0.0459, 0.192, 0.3383], ["Se", "2i", 0.2651, 0.5461, 0.4054], ["Se", "2i", 0.2572, 0.9506, 0.0939], ["Se", "2i", 0.2898, 0.3358, 0.8579], ["Se", "2i", 0.2704, 0.9144, 0.3806], ["Se", "2i", 0.3694, 0.6657, 0.8599]], "relaxed_in": "r²SCAN+rVV10", "starting_structure": "a calculated one from the Alexandria database"}, "values": {"host_band_gap_eV": 1.59, "stable_charges": [1, 0, -1], "transition_levels": [{"charges": "+1/0", "above_valence_band_eV": 0.77, "below_conduction_band_eV": 0.83}, {"charges": "0/-1", "above_valence_band_eV": 1.05, "below_conduction_band_eV": 0.55}]}, "ground_state": {"method": "r²SCAN+rVV10", "program": "our DFT code", "energy_above_hull_meV_per_atom": 35, "magnetic_order": "none"}, "notes_on_the_results": {"notes": ["As the Fermi level rises through the gap, the defect's charge goes from +1 to 0, then −1. (+1/0) lies 0.77 eV above the valence-band top and 0.83 eV below the conduction-band bottom. (0/−1) lies 1.05 eV above the valence-band top and 0.55 eV below the conduction-band bottom.", "Counting from the valence-band top, the study from r²SCAN+rVV10's energies, in HSE06's gap of 1.4 eV, has (+1/0) at 0.63 eV; (0/−1) unsettled at 0.92 eV. That puts (+1/0) 0.78 eV below HSE06's conduction-band bottom. That study's energy at a charge of 0 isn't plain r²SCAN's, whose self-interaction tends to spread a carrier. The trapped electron's energy is taken from its orbital, as calculated in the same structure without that carrier. Not all of that study's levels are settled.", "At a charge of +1, it has 4 Se at 2.37 to 2.88 Å, where As had 4 Se at 2.41 to 2.98 Å. At a charge of 0, with one unpaired electron and 74% of the atoms' spin on two Se, it has 2 Se at 2.34 to 2.45 Å, where As had 3 Se at 2.41 to 2.60 Å (of which 1 Se is now 3.08 Å away). At a charge of −1, it has 3 Se at 2.35 to 2.84 Å, where As had 3 Se at 2.41 to 2.60 Å (of which 1 Se is now 3.52 Å away), and lies 0.3 Å off the site, and one Se atom has moved 0.8 Å away from the defect's site.", "With self-interaction taken out, the study in r²SCAN traps an electron 0.78 eV from the conduction-band bottom, at a charge of 0. Methods can differ by half an eV or more on such a carrier, even on one structure.", "The remaining notes are on the crystal's structure and ground state.", "The crystal's relaxation moved far from the starting structure.", "The crystal's strongest bonds, judged by their lengths, formed layers before its relaxation, and now form a three-dimensional network.", "At its size, the gap in r²SCAN+rVV10 is typically 20 to 40% too narrow, by our tests, and can be under half the real one."]}, "run_times": {"this_property": ["Our DFT code, r²SCAN DFPT permittivity and Born charges with their ground state (20 atoms, 32 k-points, further k-points of its own for the field's response): 2.3 min on 16 vCPUs (AMD EPYC).", "Our DFT code, RPA@r²SCAN dielectric matrix at one q-point with its ground state (20 atoms, 2 k-points, 2,276 empty bands, 100 eV screening cutoff): 2.1 min on 16 vCPUs (AMD EPYC).", "Our DFT code, DD-RSH-CAM single point (20 atoms, 24 k-points): 12 min on 32 vCPUs (Intel Xeon).", "Our DFT code, DD-RSH-CAM's screened stand-in single point with band energies (20 atoms, 24 k-points, bands at 6 k-points): 6.3 min on 32 vCPUs (AMD EPYC).", "Our DFT code, r²SCAN single point, 2 runs (20 atoms): 23 s (20 k-points) and 40 s (90 k-points) on 4 vCPUs.", "Our DFT code, r²SCAN single point with band energies, 3 runs (20 atoms, 20 k-points): from 16 s (bands at 30 k-points) to 25 s (bands at 75 k-points) on 16 vCPUs, summing to 66 s.", "Our DFT code, r²SCAN single point with band energies, 2 runs (20 atoms): 33 s (48 k-points, bands at 4 k-points) and 1.9 min (20 k-points, bands at 61 k-points) on 4 vCPUs.", "Our DFT code, HSE06 single point with band energies (20 atoms, 24 k-points, bands at 6 k-points): 3.7 min on 32 vCPUs (AMD EPYC).", "Our DFT code, r²SCAN DFPT Γ-point phonons, permittivity and Born charges with their ground state (20 atoms, 32 k-points, further k-points of its own for the field's response): 5.3 min on 16 vCPUs (Intel Xeon).", "pydefect, finite-size charge corrections, 15 runs: 2 to 3 s each on 4 vCPUs, summing to 32 s.", "Its runs, timed or not, include those on the perfect crystal, and the semilocal search for the defect's structures."]}}